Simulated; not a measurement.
{"property": "migration barrier of a dopant or an impurity", "host": "Si3N4", "host_structure": "β-phase", "guest": "Fe", "defect": "interstitial Fe", "charge": 1, "unpaired_electrons": 3, "choice_of_charge": "A rough first look in r²SCAN tried the charges +3, +2, +1 and 0. This one was taken as the lowest of those over part of the gap. It needn't be the stable one at a given Fermi level.", "definition": "The highest point of the lowest path that was found on which the guest can travel without end in at least one direction, counted from the defect's lowest form (a form is a relaxed local minimum), at a fixed charge and spin. As for diffusion in equilibrium, the path needn't pass through that form, though a guest that starts there has to get out of it first. The guest may take a host atom's site while that atom stays beside it (within 3.3 Å for the lowest form, unless the path has a lower one, and about 4.3 Å on the way, or 0.3 Å more in the larger cell). It leaves out the energy to form the defect, and any trapping at others.", "method": "Plane-wave PAW DFT in our DFT code, on the host's r²SCAN lattice, with the supercell fixed and all atoms free. Forms were relaxed from many starts and joined by climbing-image elastic bands, in r²SCAN at 420 eV, in 126 sites with one mean-value k-point. The search then went on from its low forms and hops in 280 sites with the Γ point. In all it took 68 relaxations and 38 bands in r²SCAN. r²SCAN's barrier is from single points on the deciding structures, at 520 eV with one mean-value k-point. HSE06's adds to each of those the change from r²SCAN to HSE06 in the 126-site cell, where both relaxed the forms and the bands. HSE06 had no search of its own. The number of unpaired electrons was held, and a path on which it changes could be lower. A charged cell has a uniform background, and no correction, which would nearly cancel in a barrier. There is no zero-point, thermal, spin–orbit or added dispersion term.", "known_errors": "Against measured barriers of interstitials, r²SCAN missed 13 in covalent semiconductors, mostly silicon, by 0.11 eV on average (at worst 0.75 too low); 5 of H, Li and He in TiO₂, SnO₂ and In₂O₃ by 0.42 eV on average (at worst 1.15 too low); and 10 loosely measured ones, most in nitrides, by 0.43 eV on average (at worst 1.15 too low). HSE06 did about as well. None was of a halogen or in HfO₂, ZrO₂ or Al₂O₃, and a measured barrier can include trapping or be along a harder direction. The search can miss a lower form or path. A second one, with other random starts and twice the effort, moved 3 of 97 barriers by over 0.1 eV. VASP, on the same structures, came within 0.02 eV of 18 r²SCAN barriers of closed-shell defects in hosts with a gap, on average, and 0.11 at worst.", "migration_barrier_eV": {"r2SCAN": 0.54, "HSE06": 0.55}, "r2SCAN_barrier_is_for_travel": "along [0 0 1]", "directions": {"about": "These are r²SCAN's as relaxed, and those by extent count from form A. Directions and planes are in the conventional cell, and stand for their equivalents, which together may span more dimensions than one path does. All but the lowest had a lighter search, and so are upper bounds.", "r2SCAN_barriers_by_extent_of_travel_eV": {"along [0 0 1]": 0.54}}, "path": {"about": "Structures and energies here are r²SCAN's as relaxed, before the final single points, and energies count from form A. A letter stands for all of a form's copies by symmetry, and a hop may be taken either way. Up to five of the lowest forms are listed, with those on the path. Other atoms than those named may lie well off their sites.", "forms": {"A": {"r2SCAN_energy_eV": 0.0, "is": "Fe between the sites. Nearest to the guest are 6 N at 2.43 to 2.44 Å and at least 6 Si at 2.80 to 2.81 Å."}, "B": {"r2SCAN_energy_eV": 3.09, "is": "Fe between the sites. Nearest to the guest are 5 N at 1.98 to 2.14 Å and 5 Si at 2.27 to 2.37 Å."}}, "hops": [{"hop": 1, "between": ["A", "A"], "largest_moves": "Fe by 1.5 Å", "r2SCAN_energies_along_it_eV": [0.0, 0.24, 0.54, 0.24, 0.0], "is_the_highest": true, "its_moments_or_occupations_change_on_the_way": true}], "a_sequence_of_hops_that_repeats": [1], "at_the_highest_saddle": "Nearest to the guest are 2 N at 2.18 to 2.24 Å, 1 Si at 2.49 Å and 3 N at 2.56 to 2.57 Å."}, "r2SCAN_as_relaxed_by_sites_in_the_supercell_eV": {"126": 0.54, "280": 0.54, "126, for the larger cell's form and saddle": 0.54}, "structures": {"about": "The cells are the host's r²SCAN ones. The atoms are those within 4.5 Å of the guest, in Å from it, as r²SCAN relaxed them. The saddle needn't lie beside the lowest form.", "space_group": "P6_3/m (176)", "conventional_cell_ang": [[7.605, 0.0, 0.0], [-3.803, 6.587, 0.0], [0.0, 0.0, 2.906]], "supercell_ang": [[0.0, 0.0, 14.528], [15.211, 0.0, 0.0], [-7.606, 13.173, 0.0]], "lowest_form": ["Fe 0.00 0.00 0.00", "N 2.31 -0.21 0.72", "N 1.33 1.90 -0.73", "N -0.98 2.11 0.72", "N 0.97 -2.11 -0.73", "N -1.34 -1.90 0.72", "N -2.32 0.21 -0.73", "Si 2.21 1.54 0.74", "Si 2.44 -1.15 -0.75", "Si 0.22 -2.69 0.74", "Si -0.23 2.69 -0.75", "Si -2.45 1.15 0.74", "Si -2.23 -1.54 -0.75", "N 1.38 1.98 2.19", "N 1.02 -2.19 2.19", "N 2.40 -0.21 -2.20", "N -2.41 0.21 2.19", "N -1.39 -1.98 -2.20", "N -1.03 2.19 -2.20", "Si 2.41 -1.16 2.19", "Si -0.21 2.68 2.19", "Si 2.21 1.51 -2.20", "Si -2.22 -1.51 2.19", "Si 0.20 -2.68 -2.20", "Si -2.43 1.16 -2.20", "N 2.38 -0.20 3.63", "N -1.02 2.17 3.63", "N -1.38 -1.97 3.63", "N 1.37 1.97 -3.64", "N 1.01 -2.17 -3.64", "N -2.39 0.20 -3.64", "N 3.80 2.20 0.72", "N 3.80 -2.20 -0.73", "N -0.01 -4.39 0.72", "N -0.01 4.39 -0.73", "N -3.81 2.20 0.72", "N -3.81 -2.20 -0.73"], "highest_saddle": ["Fe 0.00 0.00 0.00", "N -1.10 1.88 0.00", "N 2.19 -0.47 0.00", "Si 2.13 1.30 0.00", "N -1.40 -2.14 0.00", "N 1.26 1.70 -1.46", "N 1.26 1.70 1.46", "Si -2.58 0.91 0.00", "N -2.47 -0.04 -1.45", "N -2.47 -0.04 1.45", "Si -0.32 2.45 -1.48", "Si -0.32 2.45 1.48", "Si 0.14 -2.98 0.00", "N 0.93 -2.47 -1.46", "N 0.93 -2.47 1.46", "Si 2.32 -1.43 -1.47", "Si 2.32 -1.43 1.47", "Si -2.31 -1.78 -1.46", "Si -2.31 -1.78 1.46", "N -1.12 1.93 -2.91", "N -1.12 1.93 2.91", "N 2.28 -0.47 -2.91", "N 2.28 -0.47 2.91", "Si 2.11 1.26 -2.92", "Si 2.11 1.26 2.92", "N -1.46 -2.22 -2.91", "N -1.46 -2.22 2.91", "Si -2.52 0.91 -2.92", "Si -2.52 0.91 2.92", "Si 0.11 -2.95 -2.92", "Si 0.11 -2.95 2.92", "N 3.71 1.94 0.00", "N -3.93 1.96 0.00", "N -0.11 4.15 -1.45", "N -0.11 4.15 1.45"]}, "warnings_in_any_run_including_those_set_aside": {"cutoff_below_recommended": "The cutoff of 420 eV is below the recommended 500 eV.", "changed_orbitals": "An atom's p, d or f electrons moved to other orbitals or atoms between two SCF runs.", "neb_electronic_states": "The barrier may be based on energies from two different electronic states.", "neb_end_point": "The last end point is at least 0.526 eV higher than another geometry on the same side of the energy maximum, so the barrier from this end point is underestimated."}, "run_times": ["a first look at one charge, with several r²SCAN relaxations side by side, in our DFT code (127 atoms): 672 s on 16 vCPUs (AMD EPYC).", "a stretch of the search, which is many r²SCAN relaxations and elastic bands, in our DFT code, 5 runs (127 to 281 atoms): 792 to 7,168 s each on 16 vCPUs (AMD EPYC).", "r²SCAN single point, in our DFT code, 4 runs (127 atoms): 26 to 68 s each on 16 vCPUs (AMD EPYC).", "r²SCAN single point, at the higher cutoff and on the finer mesh, in our DFT code, 2 runs (281 atoms): 111 to 114 s each on 16 vCPUs (AMD EPYC).", "relaxations in r²SCAN and then in HSE06, in our DFT code (127 atoms): 197 s on 16 vCPUs (AMD EPYC).", "elastic bands in r²SCAN and then in HSE06, with their ends' relaxations, in our DFT code (127 atoms): 1,319 s on 16 vCPUs (AMD EPYC).", "HSE06 single point, in our DFT code (127 atoms): 230 s on 16 vCPUs (AMD EPYC)."]}